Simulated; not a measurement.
{"formula": "RaAuO2", "space_group": "C2/m", "property": "relaxed structure and formation energy", "method": {"name": "r²SCAN", "program": "our DFT code", "known_error": "On oxides and halides in our tests, it missed measured formation enthalpies by 0.07 eV per atom and volumes by 1% on average."}, "notes": ["A learned potential took the relaxation's first steps, and DFT finished it. No distortion of lower symmetry was looked for, except any that an order of spins or orbitals brings, so the crystal may be unstable against one.", "The values with spin–orbit coupling rest on a further run, with no atom moved. All the others leave it out. In our tests on six compounds, our DFT code and VASP differed by 0.01 eV per atom on average in the coupling's effect on the formation energy.", "The hull is built from a list of measured and predicted phases of these elements, in the same method. Most of those were relaxed by a learned potential and then loosely by DFT, which in a few left the potential's cell as it was.", "In our tests the cohesive energies of 22 transition metals missed by 0.4 eV per atom on average, and a compound carries its elements' errors in proportion.", "A label such as Au1 counts that element's sites, in the structure's order.", "The formation energy is relative to bcc Ra, fcc Au and O₂ molecules.", "Our list of phases has no other structure of this formula, so none was compared.", "Nearly all the compounds of Ra from which the hull is built are copies of like elements' compounds, so a missing competing phase is likelier than usual.", "Radium has no stable isotope, so this crystal is radioactive.", "In our tests on compounds of Rh, Ir, Pd, Pt or Au with oxygen or a halogen, the gap in r²SCAN was typically 30 to 50% narrower than HSE06's, which may itself be too wide."], "values": {"formation_energy_eV_per_atom": -1.53, "energy_above_hull_meV_per_atom": 35, "cohesive_energy_eV_per_atom": 4.17, "band_gap_eV": 1.26, "gap_is_direct": false, "least_direct_gap_eV": 1.64, "density_g_per_cm3": 9.82, "volume_Å3_per_atom": 19.24, "magnetic_order": "none", "formation_energy_with_spin_orbit_eV_per_atom": -1.541, "band_gap_with_spin_orbit_eV": 1.29, "least_direct_gap_with_spin_orbit_eV": 1.62, "dimensions_of_bonding": 3, "is_polar": false, "nearest_neighbours_Å": {"Au–O": 2.02, "Ra–O": 2.78}, "neighbours": {"Ra": "6 O (2 at 2.78, 2 at 2.80 and 2 at 2.84 Å)", "Au1": "4 O (2 at 2.02 and 2 at 2.05 Å) [AuO₄ square]", "Au2": "2 O at 2.03 Å (180° apart)", "O1": "1 Au at 2.02 Å and 4 Ra (2 at 2.78 and 2 at 2.80 Å)", "O2": "2 Au at 2.03 and 2.05 Å (132° apart) and 2 Ra at 2.84 Å"}, "shortest_distances_of_other_pairs_Å": {"Ra–Ra": 3.73, "Au–Au": 3.73, "Ra–Au": 3.76}, "lowest_mixture_of_other_formulas": [{"formula": "Ra9Au2O12", "space_group": "Pnma", "share_of_atoms": 0.479, "formation_energy_eV_per_atom": -2.202, "structure_is_by_analogy": true}, {"formula": "RaAu2O4", "space_group": "I4_1/a", "share_of_atoms": 0.438, "formation_energy_eV_per_atom": -1.164, "structure_is_by_analogy": true}, {"formula": "Au", "share_of_atoms": 0.083}], "energy_above_that_mixture_meV_per_atom": 35}, "structure": {"cell": {"a": 7.457, "b": 10.336, "c": 3.995, "beta": 90.29}, "sites": [["Ra", "4e", 0.25, 0.25, 0], ["Au", "2c", 0, 0, 0.5], ["Au", "2d", 0, 0.5, 0.5], ["O", "4h", 0, 0.195, 0.5], ["O", "4i", 0.2523, 0, 0.706]], "relaxed_in": "r²SCAN", "before_relaxation": {"source": "a guess, made by putting other elements into another crystal's structure, with its cell estimated from like compounds, by learned potentials and a fit to DFT's volumes", "space_group": "C2/m", "cell": {"a": 7.782, "b": 10.031, "c": 3.982, "beta": 90.17}, "sites": [["Ra", "4e", 0.25, 0.25, 0], ["Au", "2c", 0, 0, 0.5], ["Au", "2d", 0, 0.5, 0.5], ["O", "4h", 0, 0.2024, 0.5], ["O", "4i", 0.2535, 0, 0.6692]]}}, "notes_on_the_results": {"notes": ["Through its 6 O, Ra shares edges with 4 Ra and 2 Au, and corners with 6 Ra (Ra–O–Ra 131 to 157°) and 4 Au. Through its 4 O, Au1 shares edges with 4 Ra, and corners with 4 Ra and 2 Au (Au–O–Au 132°). Through its 2 O, Au2 shares corners with 4 Ra and 2 Au (Au–O–Au 132°).", "The relaxed crystal is itself among the listed phases, one built by analogy with a form of BaAuO₂.", "No moments survive from a start with parallel spins.", "The band gap is indirect, from the zone-boundary point k = (0, 0, 0.5) to Γ. The least direct gap lies at the zone-boundary point k = (0, 1, 0). Here k is in the reciprocal axes of the conventional cell."]}, "run_times": {"relaxation_and_ground_state": ["The learned potential PET-MAD, first guess at the structure, which DFT may not use (8 atoms): 10 s on 4 vCPUs (AMD EPYC).", "Our DFT code, r²SCAN single point, 3 runs (8 atoms): from 10 s (45 k-points) to 40 s (54 k-points, spin-polarised) on 4 vCPUs (Intel Xeon), summing to 79 s.", "Our DFT code, r²SCAN relaxation (8 atoms, 54 k-points, 6 steps): 52 s on 4 vCPUs (Intel Xeon).", "Our DFT code, r²SCAN single point with band energies, 3 runs (8 atoms, 54 k-points): from 19 s (bands at 10 k-points) to 32 s (bands at 129 k-points) on 4 vCPUs (Intel Xeon), summing to 74 s.", "Our DFT code, r²SCAN+SOC single point with band energies (8 atoms, 45 k-points, bands at 12 k-points): 58 s on 4 vCPUs (Intel Xeon).", "Together these used 18 vCPU-minutes."]}}